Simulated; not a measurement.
{"property": "hyperfine couplings of a paramagnetic defect, as ESR and ENDOR would see them", "host": "monoclinic HfO₂", "formula": "HfO2", "defect": "Ba on a site of Hf next to Nb on a site of Hf", "symbol": "Ba_Hf–Nb_Hf", "charge": 0, "spin_S": "1/2", "method": "Every coupling is calculated by DFT, and not measured, in the plane-wave PAW program VASP 6.6.1 (a patched build), with the tensors as in Szász, Hornos, Marsman and Gali (Phys. Rev. B 88, 075202). Each is under its method's name: the screened hybrid HSE06; DD-PBE0, an unscreened hybrid with a share of 1/ε∞ = 0.22 of exact exchange (with ε∞ from r²SCAN in our DFT code); the meta-GGA r²SCAN; or the GGA PBEsol. With less exact exchange a trapped carrier tends to spread further. The cell has 144 sites, on r²SCAN's lattice from our DFT code, with the Γ point alone, a cutoff of 400 eV and the PAW files Ba_sv, Hf_sv, Nb_sv and O. The starting structure and the spin came from an earlier search over sites, shapes and spins, in r²SCAN and HSE06 in our DFT code. HSE06 relaxed it at that spin, aiming at forces under 0.05 eV/Å. Each method was then made self-consistent at that one structure and spin, from HSE06's orbitals. The contact term includes VASP's perturbative term for the core's polarisation at Nb and O, which VASP finds with a GGA's potential in every method. It leaves out the frozen core's polarisation at Ba and Hf. No quadrupole coupling is given for Hf, as the field gradient there depends too much on the PAW file or on spin–orbit coupling. The calculation is scalar-relativistic, with no spin–orbit coupling, and so has no g shift and no orbital term. It has no vibrations either. Nuclear spins, moments and abundances are from EasySpin's table, after Stone (IAEA INDC(NDS)-0658 and 0650).", "lab_check": "For nuclei other than transition-metal guests' own, the method passed its check against 73 measured couplings of 45 centres: HSE06's median error in a coupling's size was 7%, with 65 within 30%. DD-PBE0's was 7%, r²SCAN's 10% and PBEsol's 19%. HSE06's median error in 16 measured quadrupole couplings' sizes was 8%, and 58 of 71 centres had the point group of their source's model. Signs weren't checked, and many of the measured values were read from abstracts or from others' tables. Another 8 measured centres have no finished calculation.", "known_error": "In tests in HSE06 on a few centres, the largest coupling of the atom with the most spin changed by up to 7% in a cell twice as large (5 centres, in SiC, AlN, Si₃N₄ and HfO₂), by up to 3% with a higher cutoff and finer grids (9 centres), and by under 1% when relaxed further (10). In the first two of those tests, weaker couplings changed by up to 11% and 6%. All of those were at the Γ point. For five more centres in smaller cells of InGaZnO₄, In₂O₃ and ZnO, three of them at a mean-value point, the higher cutoff and finer grids changed none by over 4%. In narrower gaps the spin reaches further, and the errors are larger: for Se⁺ in Si, in PBEsol, 512 sites on a mesh changed the nearest Si's coupling by about 20%, and a weaker one by over a factor of two. Each PAW file was tested on a few small radicals or free ions, against all-electron X2C in PySCF in the same functional, with the coupling's operator by our own code. Each isotope below has VASP's error in a for the worst test with s-like spin, and for the worst with pure p or d spin, whose a comes from polarisation alone, where there was such a test. Those errors are percentages of the all-electron HSE06 value, and a positive one lies on the side away from zero. With p or d spin, much of r²SCAN's and PBEsol's difference from HSE06 in a is this error in the core's treatment, so b and the atoms' spins compare the functionals more fairly. The field gradients weren't tested in that way. Quadrupole couplings of B, Zn, Ga, Ge and In may be somewhat off. Searching 61 defects again, with three times the random moves, found a lower state at 7 of their 183 stable charges (4%).", "definitions": "Couplings are for H = S·A·I, with the state's whole spin S, and include the sign of the isotope's magnetic moment. The isotropic part a is the contact term. The axial part b is half of the dipolar principal value of largest size, so an axial tensor has a + 2b along its axis and a − b across it. At g = 2, 28.0 MHz splits a line by 1 mT. Vzz is the electric field gradient's principal value of largest size, and η is |Vxx − Vyy|/|Vzz|. In the methods other than HSE06, b and Vzz are from the principal values whose axes lie nearest to HSE06's. An atom's spin is the net spin, in electrons, of all the space that is nearer to it than to any other atom, so a vacancy's is shared among its neighbours. The parts by angular momentum are those within its PAW sphere, which misses much of a diffuse orbital and can take in some of a neighbour's. Places are in Å from the defect's middle. They and the axes are in the Cartesian frame of the primitive cell below. A small v is a vacancy.", "notes": ["In the search this charge was never the lowest, at any Fermi level in the gap, so it would be seen only out of equilibrium, as after light or irradiation."], "structure_in_HSE06": {"in_words": "One Ba lies 0.38 Å from a 7-fold site of Hf, with 8 O at 2.41 to 3.27 Å. One Nb lies on a 7-fold site of Hf, with 7 O at 1.82 to 2.28 Å. Those two atoms are 3.96 Å apart.", "atoms_as_element_x_y_z_spin": ["Ba -1.32 -1.47 0.17 0.02", "Nb 1.32 1.47 -0.17 0.00", "O -0.27 0.62 -0.44 0.00", "O 0.23 2.93 0.49 0.00", "O 2.86 2.48 -1.11 0.00", "O 1.97 0.05 1.21 0.00", "O 0.66 2.03 -2.09 0.00", "O 2.44 2.46 1.47 0.00", "O 2.36 -0.17 -1.36 0.00", "O -2.46 -2.92 -1.38 0.00", "O 0.89 -2.37 0.73 0.43", "O -0.74 -0.56 2.46 0.00", "O -2.86 -2.96 1.55 0.00", "O -2.75 -0.08 -1.51 0.00", "O -3.24 -0.04 1.36 0.00", "O 2.68 -2.62 1.66 0.53"]}, "spin_on_all_atoms_by_element": {"HSE06": {"Ba": 0.02, "Hf": -0.03, "Nb": 0.0, "O": 1.01}, "DD-PBE0": {"Ba": 0.02, "Hf": -0.03, "Nb": 0.0, "O": 1.0}, "r²SCAN": {"Ba": 0.02, "Hf": -0.03, "Nb": 0.0, "O": 1.0}, "PBEsol": {"Ba": 0.03, "Hf": -0.01, "Nb": 0.0, "O": 0.99}}, "isotopes": {"¹³⁷Ba": {"I": "3/2", "γ/2π_MHz/T": 4.763, "Q_barn": 0.245, "natural_abundance_percent": 11.232, "tests_on_radicals": {"with s-like spin": {"all_electron_a_in_HSE06_MHz": 1901, "VASP's_error_percent": {"HSE06": 4, "r²SCAN": -5, "PBEsol": 5}}, "VASP's_error_in_b_in_HSE06_percent": 4}}, "⁹³Nb": {"I": "9/2", "γ/2π_MHz/T": 10.452, "Q_barn": -0.32, "natural_abundance_percent": 100.0, "tests_on_radicals": {"with pure d spin": {"all_electron_a_in_HSE06_MHz": -672, "VASP's_error_percent": {"HSE06": -18, "r²SCAN": -32, "PBEsol": -20}}}}, "¹⁷O": {"I": "5/2", "γ/2π_MHz/T": -5.774, "Q_barn": -0.0256, "natural_abundance_percent": 0.038, "tests_on_radicals": {"with s-like spin": {"all_electron_a_in_HSE06_MHz": -275, "VASP's_error_percent": {"HSE06": 3, "r²SCAN": 15, "PBEsol": 6}}, "with pure p spin": {"all_electron_a_in_HSE06_MHz": -58.8, "VASP's_error_percent": {"HSE06": 5, "r²SCAN": 69, "PBEsol": 19}}, "VASP's_error_in_b_in_HSE06_percent": 2}}, "¹⁷⁷Hf": {"I": "7/2", "γ/2π_MHz/T": 1.728, "Q_barn": 3.37, "natural_abundance_percent": 18.6, "tests_on_radicals": {"with pure d spin": "none", "with s-like spin": {"all_electron_a_in_HSE06_MHz": 511, "VASP's_error_percent": {"HSE06": 10, "r²SCAN": 10, "PBEsol": 12}}, "VASP's_error_in_b_in_HSE06_percent": -7}}}, "about_the_shells": "No symmetry was imposed on the runs. The approximate point group has those of the crystal's operations that keep the nearby atoms within 0.07 Å (0.2 Å in a flexible network, if its bonds match), and the main spins and their couplings within 15%, in HSE06 or on a mesh if one was run. Spins and tensors are averaged over it, since the supercell and its k-point often have less symmetry than the defect. Where they split like nuclei by more than that, the group found is too low. A shell is the nuclei of one element that lie about as far from the defect's middle and whose principal values match within about 5% of the largest, by symmetry or by chance. Its values are their mean, and its place, neighbours and axis are those of one of them. Only the defect's own atoms, those with the most spin and the most strongly coupled are given, and none that lies nearly as close to the defect's image in the next cell. The values are for one frozen structure, whose spin can be gathered on fewer atoms than ESR finds. A real centre that hops or tunnels between like distortions shows their average, and one on another of the host's sites may differ.", "approximate_point_group": "C1", "shells": [{"nucleus": "¹³⁷Ba", "count": 1, "role": "the defect's own", "place_Å": "-1.32 -1.47 0.17", "from_the_nearest_atom_with_the_most_spin_Å": 4.42, "neighbours": "8 O at 2.41 to 3.27 Å", "spin_on_each_atom": {"HSE06": 0.022, "DD-PBE0": 0.022, "r²SCAN": 0.024, "PBEsol": 0.027}, "spin_in_its_sphere_in_HSE06": {"s": 0.002, "p": 0.015, "d": 0.008}, "isotropic_a_MHz": {"HSE06": 84.2, "DD-PBE0": 84.3, "r²SCAN": 91.0, "PBEsol": 76.2}, "axial_b_MHz": {"HSE06": 27.4, "DD-PBE0": 27.7, "r²SCAN": 29.8, "PBEsol": 33.0}, "principal_values_in_HSE06_MHz": [139, 57.0, 56.6], "axis_of_b_in_HSE06": "0.87 -0.42 0.24", "quadrupole_coupling_eQVzz/h_MHz": {"HSE06": -115, "DD-PBE0": -116, "r²SCAN": -117, "PBEsol": -113}, "η_in_HSE06": 0.62}, {"nucleus": "⁹³Nb", "count": 1, "role": "the defect's own", "place_Å": "1.32 1.47 -0.17", "from_the_nearest_atom_with_the_most_spin_Å": 4.68, "neighbours": "7 O at 1.82 to 2.28 Å", "spin_on_each_atom": {"HSE06": 0.0, "DD-PBE0": 0.0, "r²SCAN": 0.0, "PBEsol": 0.0}, "isotropic_a_MHz": {"HSE06": -0.49, "DD-PBE0": -0.49, "r²SCAN": -0.61, "PBEsol": -0.48}, "core's_part_of_a_in_HSE06_MHz": 0.01, "axial_b_MHz": {"HSE06": 0.2, "DD-PBE0": 0.2, "r²SCAN": 0.2, "PBEsol": 0.19}, "principal_values_in_HSE06_MHz": [-0.76, -0.62, -0.07], "axis_of_b_in_HSE06": "-0.02 0.96 -0.26", "quadrupole_coupling_eQVzz/h_MHz": {"HSE06": 93.8, "DD-PBE0": 93.8, "r²SCAN": 93.3, "PBEsol": 94.4}, "η_in_HSE06": 0.71}, {"nucleus": "¹⁷O", "count": 1, "role": "the one with the most spin in HSE06", "place_Å": "2.68 -2.62 1.66", "neighbours": "1 O at 2.04 Å and 4 Hf at 2.13 to 2.77 Å", "spin_on_each_atom": {"HSE06": 0.532, "DD-PBE0": 0.527, "r²SCAN": 0.511, "PBEsol": 0.476}, "spin_in_its_sphere_in_HSE06": {"s": 0.014, "p": 0.46}, "isotropic_a_MHz": {"HSE06": -82.9, "DD-PBE0": -79.3, "r²SCAN": -108, "PBEsol": -60.5}, "core's_part_of_a_in_HSE06_MHz": 75.5, "axial_b_MHz": {"HSE06": -87.7, "DD-PBE0": -86.9, "r²SCAN": -84.4, "PBEsol": -76.3}, "principal_values_in_HSE06_MHz": [-258, 5.59, 3.99], "axis_of_b_in_HSE06": "0.86 0.09 0.51", "quadrupole_coupling_eQVzz/h_MHz": {"HSE06": -7.5, "DD-PBE0": -7.42, "r²SCAN": -6.98, "PBEsol": -6.17}, "η_in_HSE06": 0.11}, {"nucleus": "¹⁷O", "count": 1, "place_Å": "0.89 -2.37 0.73", "from_the_nearest_atom_with_the_most_spin_Å": 2.04, "neighbours": "2 Hf at 2.00 to 2.06 Å, 1 O at 2.04 Å and 1 Ba at 2.45 Å", "spin_on_each_atom": {"HSE06": 0.425, "DD-PBE0": 0.424, "r²SCAN": 0.415, "PBEsol": 0.396}, "spin_in_its_sphere_in_HSE06": {"s": 0.011, "p": 0.374}, "isotropic_a_MHz": {"HSE06": -66.4, "DD-PBE0": -63.2, "r²SCAN": -84.4, "PBEsol": -46.3}, "core's_part_of_a_in_HSE06_MHz": 61.9, "axial_b_MHz": {"HSE06": -72.1, "DD-PBE0": -71.8, "r²SCAN": -70.4, "PBEsol": -64.6}, "principal_values_in_HSE06_MHz": [-211, 6.56, 4.92], "axis_of_b_in_HSE06": "0.90 -0.19 0.39", "quadrupole_coupling_eQVzz/h_MHz": {"HSE06": -6.22, "DD-PBE0": -6.19, "r²SCAN": -5.86, "PBEsol": -5.46}, "η_in_HSE06": 0.37}, {"nucleus": "¹⁷⁷Hf", "count": 1, "place_Å": "0.90 -1.63 2.65", "from_the_nearest_atom_with_the_most_spin_Å": 2.26, "neighbours": "7 O at 1.97 to 2.46 Å", "spin_on_each_atom": {"HSE06": -0.013, "DD-PBE0": -0.013, "r²SCAN": -0.012, "PBEsol": -0.009}, "spin_in_its_sphere_in_HSE06": {"s": -0.001, "p": -0.001, "d": -0.013}, "isotropic_a_MHz": {"HSE06": -21.5, "DD-PBE0": -20.8, "r²SCAN": -19.9, "PBEsol": -16.3}, "axial_b_MHz": {"HSE06": -0.59, "DD-PBE0": -0.56, "r²SCAN": -0.54, "PBEsol": -0.38}, "principal_values_in_HSE06_MHz": [-22.7, -21.5, -20.4]}, {"nucleus": "¹⁷⁷Hf", "count": 1, "place_Å": "1.35 -4.01 -0.34", "from_the_nearest_atom_with_the_most_spin_Å": 2.77, "neighbours": "7 O at 2.00 to 2.77 Å", "spin_on_each_atom": {"HSE06": -0.01, "DD-PBE0": -0.009, "r²SCAN": -0.009, "PBEsol": -0.005}, "spin_in_its_sphere_in_HSE06": {"p": -0.001, "d": -0.009}, "isotropic_a_MHz": {"HSE06": -14.9, "DD-PBE0": -14.4, "r²SCAN": -14.2, "PBEsol": -11.8}, "axial_b_MHz": {"HSE06": 0.33, "DD-PBE0": 0.3, "r²SCAN": 0.28, "PBEsol": 0.03}, "principal_values_in_HSE06_MHz": [-15.4, -15.1, -14.2], "axis_of_b_in_HSE06": "0.43 0.74 -0.52"}, {"nucleus": "¹⁷O", "count": 1, "place_Å": "4.82 -3.15 3.16", "from_the_nearest_atom_with_the_most_spin_Å": 2.66, "neighbours": "3 Hf at 2.05 to 2.12 Å", "spin_on_each_atom": {"HSE06": 0.022, "DD-PBE0": 0.023, "r²SCAN": 0.028, "PBEsol": 0.034}, "spin_in_its_sphere_in_HSE06": {"s": 0.001, "p": 0.019}, "isotropic_a_MHz": {"HSE06": -6.08, "DD-PBE0": -5.94, "r²SCAN": -7.69, "PBEsol": -4.83}, "core's_part_of_a_in_HSE06_MHz": 3.15, "axial_b_MHz": {"HSE06": -4.02, "DD-PBE0": -4.11, "r²SCAN": -4.86, "PBEsol": -5.45}, "principal_values_in_HSE06_MHz": [-14.1, -2.13, -2.0], "axis_of_b_in_HSE06": "0.74 -0.42 0.53", "quadrupole_coupling_eQVzz/h_MHz": {"HSE06": -0.7, "DD-PBE0": -0.67, "r²SCAN": -0.52, "PBEsol": -0.46}, "η_in_HSE06": 0.72}, {"nucleus": "¹⁷⁷Hf", "count": 1, "place_Å": "3.49 -1.20 0.25", "from_the_nearest_atom_with_the_most_spin_Å": 2.17, "neighbours": "7 O at 2.03 to 2.22 Å", "spin_on_each_atom": {"HSE06": -0.007, "DD-PBE0": -0.007, "r²SCAN": -0.007, "PBEsol": -0.005}, "spin_in_its_sphere_in_HSE06": {"p": -0.001, "d": -0.006}, "isotropic_a_MHz": {"HSE06": -9.73, "DD-PBE0": -9.45, "r²SCAN": -9.81, "PBEsol": -8.59}, "axial_b_MHz": {"HSE06": -0.54, "DD-PBE0": -0.52, "r²SCAN": -0.56, "PBEsol": -0.43}, "principal_values_in_HSE06_MHz": [-10.8, -9.37, -9.01], "axis_of_b_in_HSE06": "0.47 0.70 -0.53"}], "agreement_between_methods": {"about": "Each is against HSE06. The overlap is 1 − Σ|s − s′|/Σ(|s| + |s′|) over all atoms, and is 1 where their spins are the same. The counts and the mean are over the shells above that have a principal value of 5 MHz or more in HSE06, and the mean is of the changes' sizes, in the principal value whose axis lies nearest to that of HSE06's largest. DD-PBE0 has nearly HSE06's share of exact exchange in this host, so their agreement is little test.", "DD-PBE0": {"overlap_of_the_atoms'_spins": 0.99, "shells_with_the_same_sign_of_a": "7 of 7", "same_strongest_shell": true, "mean_change_in_the_largest_principal_value_percent": 2}, "r²SCAN": {"overlap_of_the_atoms'_spins": 0.97, "shells_with_the_same_sign_of_a": "7 of 7", "same_strongest_shell": true, "mean_change_in_the_largest_principal_value_percent": 8}, "PBEsol": {"overlap_of_the_atoms'_spins": 0.92, "shells_with_the_same_sign_of_a": "7 of 7", "same_strongest_shell": true, "mean_change_in_the_largest_principal_value_percent": 15}}, "host_crystal": {"space_group": "P2_1/c", "primitive_cell_Å": ["5.1136 0.0000 -0.0068", "0.0000 5.1816 0.0000", "-0.8647 0.0000 5.2237"], "supercell_matrix": [[-1, 2, -1], [1, 2, 1], [2, -1, -1]], "nearest_image_Å": 12.4}, "run_times": ["a rough start in PBEsol or PBEsol+U, an HSE06 relaxation, and the couplings in HSE06 and then in the three other methods, in VASP (144 atoms): 10,237 s on 16 vCPUs (AMD EPYC)."]}